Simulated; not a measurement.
{"material": "amorphous Hf₇₀Nb₃₀ oxide", "nominal_atomic_percent": {"Hf": 22.22, "Nb": 9.52, "O": 68.25}, "how_its_cells_were_made": "The learned potential PET-MAD-S 1.6 cooled 6 melts of about 104 atoms (starting temperature 4000 to 4500 K) at 89 to 99 K/ps, with its pressure corrected to DFT's, to 45% of their starting temperature, and then to 300 K in a few ps. VASP, in r²SCAN+rVV10 without spin, then relaxed each glass's atoms and volume at 0 K. Springs kept the hot anions from pairing. So fast a quench leaves more disorder than a real glass has, and the composition may really crystallise or unmix.", "cell": "Number 5 of 6. One cell's values scatter about the glass's.", "atoms_in_the_cell": {"Hf": 23, "Nb": 10, "O": 71}, "structure": {"method": "A learned potential's quench, last relaxed in r²SCAN+rVV10 by our DFT code.", "cubic_cell_side_angstrom": 10.882, "positions_angstrom": {"Hf": [[8.85, 1.21, 3.28], [9.73, 6.28, 8.89], [2.79, 6.98, 1.51], [5.69, 6.24, 8.86], [2.04, 6.39, 8.07], [4.19, 4.17, 6.83], [8.9, 4.12, 5.46], [6.57, 3.81, 1.46], [9.46, 9.47, 10.73], [6.63, 1.52, 5.63], [9.3, 6.63, 1.76], [0.07, 8.92, 3.24], [1.29, 2.95, 6.31], [6.16, 6.19, 3.76], [0.24, 8.73, 6.79], [8.16, 9.13, 4.78], [0.69, 4.63, 0.34], [1.1, 1.45, 9.72], [5.37, 9.97, 3.67], [0.81, 1.78, 2.08], [4.16, 0.67, 0.91], [7.72, 3.78, 8.57], [4.25, 2.86, 3.83]], "Nb": [[6.2, 8.17, 1.17], [2.63, 7.64, 4.52], [9.53, 1.17, 7.26], [3.02, 9.19, 9.32], [2.44, 0.06, 4.25], [3.82, 3.94, 10.3], [4.3, 0.88, 8.4], [8.8, 1.61, 0.05], [4.88, 8.21, 6.66], [0.73, 5.17, 3.6]], "O": [[10.44, 0.24, 10.05], [1.2, 9.37, 5.06], [4.98, 2.36, 1.76], [9.81, 0.61, 1.55], [6.27, 7.9, 7.77], [0.84, 5.85, 9.59], [5.73, 9.95, 1.49], [5.67, 7.58, 10.42], [9.67, 5.49, 0.04], [8.07, 8.11, 0.82], [3.8, 7.58, 8.61], [0.19, 4.43, 5.25], [2.95, 3.7, 5.09], [7.81, 2.84, 6.76], [7.12, 0.1, 3.95], [6.13, 9.24, 5.58], [0.67, 6.28, 1.71], [10.42, 2.33, 3.46], [1.4, 8.64, 8.59], [8.83, 1.96, 8.92], [2.67, 5.97, 3.43], [0.15, 6.77, 7.36], [5.78, 4.1, 8.26], [4.13, 9.85, 7.58], [7.64, 5.81, 9.09], [5.41, 3.23, 5.54], [4.76, 7.12, 2.02], [7.63, 3.26, 10.57], [4.45, 2.08, 10.06], [2.21, 1.0, 0.6], [9.76, 5.17, 3.19], [3.73, 10.6, 2.63], [9.2, 7.85, 3.44], [3.67, 9.44, 4.83], [2.81, 8.45, 0.15], [7.92, 0.01, 10.68], [5.86, 1.08, 7.51], [10.52, 8.59, 1.28], [9.25, 4.73, 7.5], [4.83, 6.1, 6.9], [4.58, 7.17, 4.75], [9.28, 8.46, 6.2], [9.61, 10.3, 4.01], [2.51, 7.6, 6.42], [2.84, 5.19, 0.6], [3.42, 2.39, 7.62], [3.68, 5.16, 8.93], [5.43, 4.72, 0.07], [2.56, 1.85, 3.24], [10.63, 10.6, 7.37], [7.35, 5.75, 2.01], [5.38, 4.45, 3.12], [2.35, 0.19, 8.81], [1.96, 1.12, 5.67], [4.44, 10.49, 10.06], [2.11, 4.67, 7.14], [1.99, 3.31, 10.16], [7.52, 5.54, 5.01], [1.02, 10.8, 2.98], [10.18, 2.27, 5.9], [10.66, 2.67, 0.29], [2.16, 8.45, 2.81], [1.25, 3.85, 2.22], [0.67, 7.04, 4.38], [7.83, 2.17, 1.75], [9.54, 8.21, 9.25], [4.81, 0.98, 4.57], [8.21, 0.25, 6.28], [7.85, 2.68, 4.35], [0.5, 2.32, 8.05], [6.66, 8.25, 3.31]]}}, "density": {"method": "The volume that VASP's r²SCAN+rVV10 gave after the learned potential's quench.", "known_error": "It was 4% from the measured density (root mean square) in 45 oxide glasses and dense films.", "g_per_cm3": 7.95}, "thermal_conductivity": {"method": "Calculated by the harmonic theory of Allen and Feldman, in r²SCAN+rVV10 without spin, by our plane-wave PAW DFT code. That relaxed the cell's atoms again at its volume, to 0.003 eV/Å, and found its force constants by perturbation theory, at 500 eV and Γ. They were interpolated to 4×4×4 wavevectors, with the long-ranged forces of the Born charges. A mode's diffusivity sums its couplings to the others by the heat flux, and we gave that sum's delta function a Gaussian's standard deviation of 1.1 meV, which is four spacings of the lower half of the modes. The modes have Bose–Einstein statistics, and the structure is frozen at every temperature. Anharmonicity, the long free paths of sound waves, any electrons' heat and a film's interfaces are left out.", "known_error": "It usually reads low, and it failed its check on films. For about 55 bulk oxide glasses at room temperature, it gave a median 0.8 of the measured value, and 0.65 to 1.1 for eight in ten. About a quarter of those were measured as diffusivities, which we multiplied by our own heat capacities. For 19 oxide and nitride films the median was 0.8 too, but that range was 0.5 to 1.6, and it predicted the changes between one laboratory's films no better than assuming none. In–Zn and In–Ga–Zn oxides read 0.45 to 0.75, and no oxide of Hf or Zr could be checked. Other temperatures are nearly unchecked, and the cold values can be much lower still, as Si₃N₄'s was at 100 K.", "at_300_k_w_per_m_k": 0.834, "along_x_y_and_z_at_300_k_w_per_m_k": [0.832, 0.856, 0.815], "by_temperature_w_per_m_k": {"100 K": 0.399, "150 K": 0.556, "200 K": 0.678, "250 K": 0.768, "300 K": 0.834, "400 K": 0.919, "500 K": 0.966, "600 K": 0.995}}, "dielectric_response": {"method": "Perturbation theory in r²SCAN+rVV10 by our DFT code, on a shifted 2×2×2 mesh, with the ions' part from the harmonic modes at Γ. One soft mode can dominate that part in a cell.", "known_error": "These weren't themselves checked against measurements. In 356 oxide cells both constants were a median 2% above those of a method in VASP, whose static constant erred by about 25% against measured oxides. That one was 1.6 to 1.8 times too high for five of nine films with much La or Zr, and only 0.4 to 0.6 of the four highest measured constants, those of Nb₂O₅, SrTa₂O₆, LaLuO₃ and a bismuth borate.", "electronic_dielectric_constant": 4.64, "static_dielectric_constant": 19.1, "mean_born_charges_e": {"Hf": 5.19, "Nb": 5.77, "O": -2.5}}, "run_times": ["r²SCAN+rVV10 relaxation, perturbation theory with a field and Allen–Feldman sums in our DFT code (104 atoms): 803 s on 16 vCPUs (AMD EPYC)."]}